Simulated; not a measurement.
{"property": "binding of a point defect to a dislocation", "host": "Ge", "host_structure": "diamond-cubic", "dislocation": "90° Shockley partial", "burgers_vector": "1/6⟨112⟩, 2.32 Å long", "line": "⟨110⟩", "glide_plane": "{111}", "form": "glide set, with the single-period reconstruction, which in r²SCAN lies 0.05 eV/Å above the lowest form found", "defect": "interstitial Ti", "series": ["Interstitials at the 90° Shockley partial (single period) in Ge, by defect", "Interstitial Ti at the dislocations of Ge, by dislocation", "Interstitial Ti at the 90° Shockley partial (single period) in diamond-cubic elements, by host"], "definition": "The defect's energy in the perfect crystal less that at its best place found at the core, each over the same cell without it, so that a positive value means attraction. The defect is defined by the atoms added and removed, and may take any shape. The main value has the Fermi level at the middle of each method's own gap, and on each side the charge that HSE06 makes stable there, among those found. The cores' own bands keep their filling.", "cell": "A periodic cell of 576 atoms, 16.1 Å long along the line, has two straight dislocations of opposite sign, joined by a ribbon of intrinsic stacking fault. Each lies 20 Å from the nearest other, and the cell was strained to cancel its mean stress, except along the line. One dislocation takes the defect.", "method": "Plane-wave PAW DFT in our DFT code, at 0 K, with no vibrations or spin–orbit coupling. Every run has a cutoff of 330 eV (the middle of its fade, and below the program's default for many elements), with our DFT code's larger frozen core for Ge, and Gaussian smearing of 0.01 eV. r²SCAN relaxed the structures, at its own lattice. The values in HSE06 and a dielectric-dependent r²SCAN hybrid (5.6% exact exchange, which is 1/ε∞ in r²SCAN) are single points on those. Each supercell's energy follows our DFT code's search for lower electronic states, magnetic ones included. The reference is a perfect supercell of 576 atoms with the same length along the line. Forces are under 0.02 eV/Å, at the k-point (¼, ¼, ¼). Charged cells have Kumagai and Oba's correction, with r²SCAN's static permittivity (a mean of 17.7), and the two cells are aligned by the potential at the atoms farthest from the cores. A charge counts only where our own test finds its carriers bound to the defect, and not spread through the cell or along a core. A carrier that only a hybrid's own relaxation would trap is missed.", "search": "At the core the learned potential PET-MAD made 96 relaxations, from unlike hollows and other places and from random leaps. At each charge of the main search another learned potential relaxed 76 starts. In 224 more in all, the interstitial had changed places with a near atom. DFT relaxed 24 structures: the lowest of those, and at other charges its own lowest. The perfect crystal was searched likewise, with 3 in DFT.", "known_errors": "This kind of calculation missed its small check against measurements. In Si, r²SCAN binds neutral O 44% and neutral B 90% more strongly than measured, and neutral Au 53% more weakly, though measurements average over sites. A weaker check of sites, mostly against images of nitride alloys, passed with 9 of 10: in eight cases in GaN, AlN and diamond (four from one experiment) r²SCAN puts the solute on the observed side of the core, as its size alone would, and in GaN it picks the dislocation that gathers more Al, but not the one that gathers more Mg. Binding energies in other hosts, and the charge levels, are unchecked. In 15 repeats, a cell with 1.8 times the atoms changed r²SCAN's binding by 0.025 eV (3%) on average, and by up to 0.08 eV (20%) for a charged dopant in GaAs. In 5, a longer line changed it by 0.016 eV (1%) on average. In 29 random cases, two searches from different seeds, one twice as wide and neither with exchanges of atoms, gave main values within 0.05 eV in 25. For a vacancy and an interstitial in SiC they differed by 0.6 and 0.7 eV (19 and 66%). In 6 cases the energy at some charge differed by over 0.1 eV, so the other charges and the levels are less sure. On 67 bindings in 14 semiconductors, r²SCAN in VASP differed by 0.024 eV (2%) on average, and at most by 0.18 eV (43%), for Cu in InP. That leaves out five in which VASP ended in another spin state, and those in which it gave no value. In 58 tests of r²SCAN, PBEsol and RPBE on small cells, these settings gave forces within 0.5% of those at 600 eV with the default cores.", "doubts": ["Some of these results are doubtful; see the notes after them."], "charge": {"at_the_core": 0, "in_the_perfect_crystal": 1}, "binding_energy_eV": {"r²SCAN": 1.27, "HSE06": 1.09, "dielectric-dependent r²SCAN hybrid": 1.21}, "agreement": "All find attraction. They span 0.18 eV, or 15% of their mean size.", "by_charge": {"+2": {"r²SCAN at the core": "10 Ge at 2.50–3.12 Å, 0.0 μB, but not stable while the clean core is neutral, so the core itself may hold these carriers", "r²SCAN in the perfect crystal": "10 Ge at 2.57–2.95 Å, 2.0 μB"}, "+1": {"r²SCAN at the core": "9 Ge at 2.50–3.05 Å, 1.0 μB", "r²SCAN in the perfect crystal": "10 Ge at 2.57–2.90 Å, 3.0 μB", "binding_eV": {"r²SCAN": 1.05, "HSE06": 0.81}}, "0": {"r²SCAN at the core": "8 Ge at 2.45–2.91 Å, 0.0 μB", "r²SCAN in the perfect crystal": "leaves electrons in a band"}, "−1": {"r²SCAN at the core": "8 Ge at 2.50–2.98 Å, 1.0 μB", "r²SCAN in the perfect crystal": "not calculated"}, "−2": {"r²SCAN at the core": "8 Ge at 2.44–2.90 Å, 0.0 μB", "r²SCAN in the perfect crystal": "not calculated"}}, "charge_levels": {"about": "Transitions between the charges that count, in eV above the perfect crystal's valence edge, so with no shallow, hydrogen-like ones. HSE06 has only the charges that r²SCAN makes stable, or nearly so, in or near its gap, at the core or in the crystal. The core's are given only within the window in which the clean core stays neutral, as judged by the clean array's bands and by opening a bond to trap two carriers.", "r²SCAN": {"crystal's_gap": 0.34, "in_the_perfect_crystal": "none found", "window": [0.02, 0.25], "at_the_core": "none found", "binding_eV_with_the_Fermi_level_at_the_window's_ends": [1.12, 1.35]}, "HSE06": {"crystal's_gap": 0.77, "in_the_perfect_crystal": {"+2/+1": 0.18}, "window": [0.04, 0.61], "at_the_core": {"+1/0": 0.11, "0/−2": 0.55}, "binding_eV_with_the_Fermi_level_at_the_window's_ends": [0.68, 1.44]}}, "by_place": {"about": "r²SCAN's binding at each unlike place that it relaxed, with the charge +1 there and in the perfect crystal. It leaves out 2 where the defect didn't hold that charge or the other dislocation changed, which may be lower. ", "columns": ["x from the core's middle (Å)", "y", "the clean site's volume (% over the crystal's)", "nearest atoms", "binding (eV)"], "rows": [[0.9, -1.9, -1.5, "9 Ge at 2.50–3.05 Å, with 1 μB, for 3 in the crystal", 1.05], [0.4, 0.9, 2.6, "8 Ge at 2.46–3.05 Å, with 1 μB, for 3 in the crystal", 0.68], [-3.1, 1.1, 1.7, "10 Ge at 2.50–3.10 Å", 0.31], [-1.6, 5.2, 3.8, "10 Ge at 2.59–2.98 Å", 0.15]]}, "structures_in_r²SCAN": {"about": "Of the main states. Atoms are given in Å from the guest, with z along the line, and at the core y normal to {111}. The crystal's nearest neighbours are 2.46 Å apart. An interstitial's clean site is the six nearest atoms of the clean cell. A Löwdin charge depends on its basis, and suits only a comparison of the two places.", "clean_core": {"period_ang": 4.02, "in_8.03_ang_of_line": {"rings_of_3_4_5_or_7_atoms": {"5": 2, "7": 6}, "atoms_without_their_four_usual_neighbours": {}}, "shortest_and_longest_bonds_ang": {"Ge–Ge": [2.4, 2.56]}, "least_and_greatest_bond_angle_deg": [96, 134]}, "at_the_core": {"ang_from_the_core's_middle": 1.6, "side": "the extra half-plane's (compressed)", "clean_site's_Voronoi_volume_percent_over_the_crystal's": -1.2, "electron's_potential_energy_at_the_clean_site_over_the_far_atoms'_eV": 0.07, "nearest_atoms": "8 Ge at 2.45–2.91 Å", "host_atoms_that_moved_over_0.3_bonds": 0, "Lowdin_charge_e": 0.64, "moment_added_to_the_cell_muB": 0.0, "atoms": ["Ti 0.00 0.00 0.00", "Ge 2.23 0.96 0.31", "Ge -0.46 0.89 2.26", "Ge -1.73 1.77 0.07", "Ge -0.08 0.88 -2.34", "Ge 0.19 -2.56 0.09", "Ge -0.94 -1.57 -1.98", "Ge -0.97 -1.59 2.12", "Ge 2.45 -1.55 0.18", "Ge 3.28 1.76 -1.73", "Ge -4.05 1.01 0.07", "Ge 2.09 0.78 -3.61", "Ge 3.04 1.74 2.46", "Ge -1.19 4.18 0.13"]}, "in_the_perfect_crystal": {"nearest_atoms": "10 Ge at 2.57–2.90 Å", "host_atoms_that_moved_over_0.3_bonds": 0, "Lowdin_charge_e": 0.62, "moment_added_to_the_cell_muB": 3.0, "guest's_Hirshfeld_moment_muB": 1.62, "charge_correction_eV": 0.04, "atoms": ["Ti 0.00 0.00 0.00", "Ge 1.21 -0.86 -2.10", "Ge 1.21 -0.86 2.10", "Ge 0.00 2.57 0.00", "Ge -2.43 -0.86 0.00", "Ge 1.18 1.67 -2.05", "Ge 1.18 1.67 2.05", "Ge -2.37 1.67 0.00", "Ge 2.36 -1.68 0.00", "Ge -1.18 -1.68 -2.05", "Ge -1.18 -1.68 2.05"]}}, "notes_on_the_results": {"doubts": ["Our DFT code warned of gap_may_close in HSE06 and the dielectric-dependent r²SCAN hybrid."]}, "run_times": ["r²SCAN relaxation of the host alone in the dipole's cell, with a search for lower electronic states, in our DFT code (576 atoms): 386 s on 32 vCPUs (AMD EPYC).", "a search of a defect's sites and shapes, with the learned potential PET-MAD, 2 runs (576 atoms): 280 to 502 s each on 16 vCPUs (AMD EPYC).", "r²SCAN relaxation of the defect in the dipole's cell, with a search for lower electronic states, in our DFT code, 24 runs (577 atoms): 47 to 100 s each on one H100.", "relaxations with a learned potential, and not DFT, 14 runs (577 atoms): 2 to 29 s each on one shared H100.", "r²SCAN relaxation of the host after the guest has left, in the dipole's cell, with a search for lower electronic states, in our DFT code, 2 runs (576 atoms): 34 to 35 s each on one H100.", "HSE06 single point of the defect in the dipole's cell, with a search for lower electronic states, in our DFT code, 5 runs (577 atoms): 70 to 88 s each on one H100.", "HSE06 single point of the host alone in the dipole's cell, with a search for lower electronic states, in our DFT code (576 atoms): 48 s on one H200.", "r²SCAN relaxation of carriers that the clean core traps, in the dipole's cell, with a search for lower electronic states, in our DFT code, 2 runs (576 atoms): 402 to 1,248 s each on 32 vCPUs (AMD EPYC).", "dielectric-dependent r²SCAN hybrid single point of the defect in the dipole's cell, with a search for lower electronic states, in our DFT code (577 atoms): 75 s on one H100.", "dielectric-dependent r²SCAN hybrid single point of the host alone in the dipole's cell, with a search for lower electronic states, in our DFT code (576 atoms): 57 s on one H200.", "r²SCAN relaxation of the host alone in the perfect supercell, with a search for lower electronic states, in our DFT code (576 atoms): 359 s on 32 vCPUs (AMD EPYC).", "r²SCAN relaxation of the defect in the perfect supercell, with a search for lower electronic states, in our DFT code, 3 runs (577 atoms): 46 to 90 s each on one H100.", "HSE06 single point of the defect in the perfect supercell, with a search for lower electronic states, in our DFT code, 2 runs (577 atoms): 62 to 258 s each on one H100.", "HSE06 single point of the host alone in the perfect supercell, with a search for lower electronic states, in our DFT code (576 atoms): 46 s on one H200.", "dielectric-dependent r²SCAN hybrid single point of the defect in the perfect supercell, with a search for lower electronic states, in our DFT code (577 atoms): 71 s on one H100.", "dielectric-dependent r²SCAN hybrid single point of the host alone in the perfect supercell, with a search for lower electronic states, in our DFT code (576 atoms): 62 s on one H200."]}